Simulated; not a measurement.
{"formula": "Tl3Y(BO3)2", "space_group": "P-3m1", "property": "relaxed structure and formation energy", "method": {"name": "r²SCAN", "program": "our DFT code", "known_error": "On oxides and halides in our tests, it missed measured formation enthalpies by 0.07 eV per atom and volumes by 1% on average. Its competing phases and elements may have used any of our builds. Put on one zero, their energies agreed within 0.13 meV per atom in nine of ten, but about one magnetic run in fifty ended in another state."}, "notes": ["A learned potential took the relaxation's first steps, and DFT finished it. No distortion of lower symmetry was looked for, except any that an order of spins or orbitals brings, so the crystal may be unstable against one.", "The values with spin–orbit coupling rest on a further run, with no atom moved. All the others leave it out. In our tests on six compounds, our DFT code and VASP differed by 0.01 eV per atom on average in the coupling's effect on the formation energy.", "The hull is built from a list of measured and predicted phases of these elements, in the same method. Most of those were relaxed by a learned potential and then loosely by DFT, which in a few left the potential's cell as it was.", "In our tests the cohesive energies of 22 transition metals missed by 0.4 eV per atom on average, and a compound carries its elements' errors in proportion.", "Without spin–orbit coupling, which lowers free atoms of Tl, Pb, Bi and Po, the cohesive energy is too high.", "A label such as Tl1 counts that element's sites, in the structure's order.", "Our list of phases has no other structure of this formula, so none was compared.", "The gap in r²SCAN is typically 20 to 30% too narrow, by our tests.", "With spin–orbit coupling a gap in r²SCAN is usually too narrow, so it needn't be nearer the real one than the gap without."], "structure": {"cell": {"a": 5.467, "c": 7.365}, "sites": [["Tl", "1a", 0, 0, 0], ["Tl", "2d", "1/3", "2/3", 0.2086], ["Y", "1b", 0, 0, 0.5], ["B", "2d", "1/3", "2/3", 0.686], ["O", "6i", 0.1878, 0.8122, 0.6868]], "relaxed_in": "r²SCAN", "before_relaxation": {"source": "a calculated one from the Alexandria database", "space_group": "P-3m1", "cell": {"a": 5.523, "c": 7.511}, "sites": [["Tl", "1a", 0, 0, 0], ["Tl", "2d", "1/3", "2/3", 0.2117], ["Y", "1b", 0, 0, 0.5], ["B", "2d", "1/3", "2/3", 0.6841], ["O", "6i", 0.188, 0.812, 0.685]]}}, "values": {"formation_energy_eV_per_atom": -2.212, "energy_above_hull_meV_per_atom": 43, "cohesive_energy_eV_per_atom": 5.53, "band_gap_eV": 2.57, "gap_is_direct": false, "least_direct_gap_eV": 2.86, "density_g_per_cm3": 7.14, "volume_Å3_per_atom": 15.89, "magnetic_order": "none", "formation_energy_with_spin_orbit_eV_per_atom": -2.171, "band_gap_with_spin_orbit_eV": 2.41, "least_direct_gap_with_spin_orbit_eV": 2.7, "dimensions_of_bonding": 3, "is_polar": false, "nearest_neighbours_Å": {"B–O": 1.38, "Y–O": 2.25, "Tl–O": 2.85}, "neighbours": {"Tl1": "6 O at 2.91 Å and 6 Tl at 3.51 Å", "Tl2": "6 O at 2.85 Å and 3 Tl at 3.51 Å", "Y": "6 O at 2.25 Å [YO₆ octahedron, angles 86 to 94°]", "B": "3 O at 1.38 Å", "O": "1 B at 1.38 Å, 1 Y at 2.25 Å and 3 Tl (2 at 2.85 and 1 at 2.91 Å)"}, "shortest_distances_of_other_pairs_Å": {"Tl–Y": 3.68}, "lowest_mixture_of_other_formulas": [{"formula": "Tl3BO3", "space_group": "P6_3/m", "share_of_atoms": 0.583, "formation_energy_eV_per_atom": -1.454, "structure_is_from": "the Materials Project"}, {"formula": "YBO3", "space_group": "Cmcm", "share_of_atoms": 0.417, "formation_energy_eV_per_atom": -3.377, "structure_is_from": "the Materials Project"}], "energy_above_that_mixture_meV_per_atom": 43}, "notes_on_the_results": {"notes": ["Through its 6 O, Tl1 shares faces with 2 Y, edges with 6 Tl, and corners with 6 B. Through its 6 O, Tl2 shares edges with 3 Tl, 3 Y and 3 B, and corners with 6 Tl (Tl–O–Tl 148°). Through its 6 O, Y shares faces with 2 Tl, edges with 6 Tl, and corners with 6 B. Through its 3 O, B shares edges with 3 Tl, and corners with 3 Tl and 3 Y.", "The formation energy is relative to hcp Tl, hcp Y (ferromagnetic in r²SCAN, unlike the real metal; the moments lower that metal by about 40 meV per Y atom), α-rhombohedral B and O₂ molecules.", "No moments survive from a start with parallel spins.", "The band gap is indirect, from Γ to a point near k = (0.32, 0.03, 0.42). The least direct gap lies at a point near k = (0.31, 0, 0.42). Here k is in the reciprocal axes of the conventional cell."]}, "run_times": {"relaxation_and_ground_state": ["The learned potential PET-MAD, first guess at the structure, which DFT may not use (12 atoms): 11 s on 4 vCPUs (Intel Xeon).", "Our DFT code, r²SCAN single point, 2 runs (12 atoms): 9 s (36 k-points) and 11 s (75 k-points, spin-polarised) on 4 vCPUs (Intel Xeon).", "Our DFT code, r²SCAN relaxation (12 atoms, 75 k-points, 6 steps): 23 s on 4 vCPUs (Intel Xeon).", "Our DFT code, r²SCAN relaxation (12 atoms, 240 k-points, 2 steps): 7 s on 16 vCPUs (Intel Xeon).", "Our DFT code, r²SCAN single point with band energies, 3 runs (12 atoms, 75 k-points): from 10 s (bands at 12 k-points) to 17 s (bands at 39 k-points) on 4 vCPUs (Intel Xeon), summing to 41 s.", "Our DFT code, r²SCAN+SOC single point with band energies, 2 runs (12 atoms, 36 k-points): 4 s (bands at 10 k-points) and 7 s (with a search for the band edges over many further k-points) on 16 vCPUs (Intel Xeon).", "Together these used 11 vCPU-minutes."]}}